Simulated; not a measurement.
{"material": "amorphous As₄₈Te₅₂", "nominal_atomic_percent": {"As": 48.0, "Te": 52.0}, "how_its_cells_were_made": "A learned potential (a NEP) cooled 6 melts of about 100 atoms (starting temperature 1200 K) at 0.7 K/ps, under 0.3 GPa, and another, PET-MAD, annealed them. VASP, in r²SCAN+rVV10 without spin, then relaxed each glass's atoms and volume at 0 K. The melts were cooled under a load, which was chosen to bring six trial glasses near their measured densities. So fast a quench leaves more disorder than a real glass has, and the composition may really crystallise or unmix.", "cell": "Number 3 of 6. One cell's values scatter about the glass's.", "atoms_in_the_cell": {"As": 48, "Te": 52}, "structure": {"method": "A learned potential's quench, last relaxed in r²SCAN+rVV10 by our DFT code.", "cubic_cell_side_angstrom": 14.623, "positions_angstrom": {"As": [[8.74, 6.31, 2.65], [1.85, 0.7, 6.07], [14.24, 1.07, 11.41], [3.9, 2.27, 11.14], [2.29, 1.39, 9.48], [5.49, 3.49, 2.41], [6.63, 9.26, 1.71], [2.73, 13.68, 10.16], [2.62, 4.78, 4.45], [0.27, 4.82, 5.25], [2.17, 4.48, 2.03], [9.08, 4.38, 1.03], [0.9, 13.01, 8.61], [10.93, 13.82, 10.63], [9.66, 7.67, 5.55], [11.83, 12.56, 5.25], [0.78, 10.93, 9.91], [0.46, 7.24, 5.82], [2.7, 7.29, 4.66], [3.5, 13.89, 2.83], [13.23, 1.25, 13.69], [3.75, 1.47, 7.46], [13.94, 7.07, 10.51], [3.63, 3.93, 7.16], [13.49, 3.27, 10.41], [5.63, 11.24, 0.64], [8.21, 12.89, 6.38], [9.64, 11.74, 11.04], [10.2, 5.43, 10.55], [10.65, 5.89, 4.19], [13.73, 8.34, 4.03], [8.15, 10.52, 3.48], [7.24, 0.4, 1.36], [9.1, 0.46, 9.53], [10.41, 2.46, 9.02], [4.84, 13.73, 8.83], [11.58, 13.52, 7.57], [13.83, 13.68, 0.14], [3.13, 1.39, 4.03], [5.64, 3.88, 14.57], [10.35, 9.52, 4.01], [12.72, 10.64, 1.98], [9.56, 0.19, 7.09], [11.13, 3.23, 11.27], [4.18, 9.98, 10.18], [7.55, 2.25, 2.98], [0.73, 7.87, 2.22], [1.73, 6.96, 9.87]], "Te": [[4.59, 10.17, 3.81], [3.14, 10.37, 0.54], [4.68, 0.48, 0.78], [5.76, 0.42, 11.03], [13.35, 14.29, 4.0], [6.47, 1.23, 5.16], [7.67, 4.64, 11.57], [2.47, 12.78, 6.46], [7.34, 5.91, 14.14], [5.97, 11.34, 8.88], [9.54, 13.28, 4.12], [5.57, 7.76, 10.54], [10.41, 0.3, 12.99], [2.29, 9.16, 8.3], [7.94, 7.93, 9.11], [11.4, 4.81, 14.5], [12.67, 1.43, 7.89], [12.03, 2.55, 4.36], [4.24, 7.34, 6.81], [7.64, 5.85, 7.27], [11.09, 2.25, 1.79], [14.37, 5.48, 1.85], [6.72, 9.56, 5.44], [7.47, 2.03, 13.89], [9.98, 3.9, 5.71], [10.96, 6.87, 12.56], [1.16, 2.06, 2.44], [0.31, 12.18, 2.88], [0.41, 10.42, 5.05], [0.14, 4.97, 11.98], [12.88, 10.34, 9.56], [3.4, 6.28, 13.35], [6.43, 5.54, 3.79], [8.16, 12.84, 12.9], [8.62, 9.33, 14.47], [0.18, 12.33, 12.72], [1.1, 4.36, 7.77], [12.6, 5.83, 8.49], [9.7, 11.04, 7.47], [4.65, 4.32, 9.61], [7.46, 3.44, 8.74], [11.53, 8.28, 7.39], [14.32, 9.4, 0.29], [2.68, 12.86, 13.84], [1.92, 8.37, 12.17], [10.77, 8.42, 1.64], [4.35, 7.3, 1.09], [5.57, 13.25, 4.3], [1.24, 1.86, 13.29], [11.89, 10.87, 12.27], [11.48, 12.48, 0.4], [6.35, 10.57, 12.81]]}}, "density": {"method": "The volume that VASP's r²SCAN+rVV10 gave after the learned potential's quench.", "known_error": "It was about 4% under the measured density in 32 chalcogenide glasses and films.", "g_per_cm3": 5.43}, "thermal_conductivity": {"method": "Calculated by the harmonic theory of Allen and Feldman, in r²SCAN+rVV10 without spin, by our plane-wave PAW DFT code. That relaxed the cell's atoms again at its volume, to 0.003 eV/Å, and found its force constants by perturbation theory, at 300 eV and Γ. They were interpolated to 4×4×4 wavevectors. The long-ranged forces of the Born charges are left out in this cell, where the filled and empty levels at that k-point, which may be a defect's, lie within 0.5 eV, and the levels there are smeared by 0.05 eV. A mode's diffusivity sums its couplings to the others by the heat flux, and we gave that sum's delta function a Gaussian's standard deviation of 0.31 meV, which is four spacings of the lower half of the modes. The modes have Bose–Einstein statistics, and the structure is frozen at every temperature. Anharmonicity, the long free paths of sound waves, any electrons' heat and a film's interfaces are left out.", "known_error": "It usually reads low, and it failed its check on changes. For about 35 chalcogenide glasses and films at room temperature, it gave a median of about 0.75 of the measured value, and 0.6 to 1.15 for eight in ten. Most bulk selenides read about 0.7, as did Ge₂Sb₂Te₅, the best-measured film, while one laboratory's films and two Te-rich glasses mostly read high. It followed the changes among bulk Ge–Ga–Se glasses, but among like tellurides it did worse than assuming none. Other temperatures are unchecked, and many such glasses soften or crystallise below 600 K.", "at_300_k_w_per_m_k": 0.139, "along_x_y_and_z_at_300_k_w_per_m_k": [0.129, 0.153, 0.137], "by_temperature_w_per_m_k": {"100 K": 0.131, "150 K": 0.136, "200 K": 0.138, "250 K": 0.139, "300 K": 0.139, "400 K": 0.14, "500 K": 0.14, "600 K": 0.14}}, "run_times": ["r²SCAN+rVV10 relaxation, perturbation theory and Allen–Feldman sums in our DFT code (100 atoms): 878 s on 16 vCPUs (AMD EPYC)."]}